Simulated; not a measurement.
{"formula": "Ag3PO4", "space_group": "Pmn2_1", "property": "band gap", "method": {"name": "HSE06, without phonons or spin–orbit coupling, but for the values that name the coupling", "program": "dft", "known_error": "In our tests on 80 compounds of Cu or Ag, HSE06 missed the measured gap by 0.35 eV on average, and was usually too narrow."}, "notes": ["Coordinates of k are in the reciprocal axes of the conventional cell."], "caution": "The crystal's structure or ground state is in some doubt; see the notes after the results.", "values": {"band_gap_eV": 1.88, "gap_type": "direct", "valence_top_at": "Γ", "conduction_bottom_at": "Γ", "least_direct_gap_eV": 1.88, "band_gap_with_spin_orbit_eV": 1.85}, "structure": {"cell": {"a": 6.737, "b": 6.17, "c": 5.415}, "sites": [["Ag", "2a", 0, 0.1896, 0], ["Ag", "4b", 0.2128, 0.2924, 0.4663], ["P", "2a", 0, 0.7933, 0.4612], ["O", "2a", 0, 0.0129, 0.5976], ["O", "2a", 0, 0.8275, 0.179], ["O", "4b", 0.1872, 0.6629, 0.5385]], "relaxed_in": "r²SCAN", "starting_structure": "a calculated one from the Open Quantum Materials Database"}, "ground_state": {"method": "r²SCAN", "program": "dft", "energy_above_hull_meV_per_atom": 24, "band_gap_eV": 0.69, "magnetic_order": "none"}, "notes_on_the_results": {"notes": ["The valence bands are as high at a point near k = (0, 0, 0.24), to within 0.01 eV.", "The gap with spin–orbit coupling is HSE06's, less the 0.03 eV that the coupling takes from the gap in r²SCAN on this structure.", "The remaining notes are on the crystal's structure and ground state.", "The crystal lies 24 meV per atom above another structure of this formula, one built by analogy with a form of Ag₃VO₄, in space group C2/c.", "Another structure of this formula, a measured one (COD 1007043) in space group P-43n, lies 12 meV per atom below the crystal."]}, "run_times": {"this_property": ["HSE06 single point with band energies (16 atoms, 90 k-points, bands at 7 k-points): 59 s on 16 vCPUs (AMD EPYC).", "r²SCAN+SOC single point with band energies (16 atoms, 72 k-points, with a search for the band edges over many further k-points): 69 s on 16 vCPUs (AMD EPYC).", "Together these used 34 vCPU-minutes.", "Of these, the runs added for a study of the band edges with spin–orbit coupling (methods run: r²SCAN+SOC) used 18 vCPU-minutes.", "A calculation may also rest on runs that weren't added for it."]}}